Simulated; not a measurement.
{"formula": "HfTi2NiIr2Al3", "space_group": "Amm2", "property": "electric field gradients and quadrupole couplings", "method": {"name": "r²SCAN", "program": "our DFT code", "known_error": "These runs use's own PAW data, which differ from the ground state's."}, "notes": ["The gradients are for atoms at rest. Vzz is the tensor's principal value of largest size. A coupling is the size of eQVzz/h, for the isotope's tabulated quadrupole moment Q (Stone, IAEA, INDC(NDS)-0833, 2021). A site's number counts its element's sites in the structure's order.", "Spin–orbit coupling is left out, which can move the gradients at and beside Hf and Ir. In our tests it moved some heavy elements' by next to nothing, and Bi's in Bi₂Se₃ by over half."], "caution": "Some of these results are doubtful; see the notes after them.", "values": {"sites": {"Hf": {"Vzz_1e21_V_per_m2": 17.2, "asymmetry": 0.38, "isotope": "177Hf", "quadrupole_coupling_size_MHz": 1398, "highest_NQR_line_MHz": 295}, "Ti": {"Vzz_1e21_V_per_m2": 3.7, "asymmetry": 0.28, "isotope": "49Ti", "quadrupole_coupling_size_MHz": 22.1, "highest_NQR_line_MHz": 4.7}, "Ni": {"Vzz_1e21_V_per_m2": 2.5, "asymmetry": 0.04, "isotope": "61Ni", "quadrupole_coupling_size_MHz": 9.79, "highest_NQR_line_MHz": 4.9}, "Ir": {"Vzz_1e21_V_per_m2": 34.0, "asymmetry": 0.16, "Vzz_axis": "along a", "isotope": "191Ir", "quadrupole_coupling_size_MHz": 671, "highest_NQR_line_MHz": 337}, "Al1": {"Vzz_1e21_V_per_m2": 1.01, "asymmetry": 0.49, "isotope": "27Al", "quadrupole_coupling_size_MHz": 3.58, "highest_NQR_line_MHz": 1.03}, "Al2": {"Vzz_1e21_V_per_m2": 1.58, "asymmetry": 0.69, "isotope": "27Al", "quadrupole_coupling_size_MHz": 5.61, "highest_NQR_line_MHz": 1.56}}}, "structure": {"cell": {"a": 3.092, "b": 12.489, "c": 7.13}, "sites": [["Hf", "2a", 0, 0, 0], ["Ti", "4d", 0, 0.1958, 0.4095], ["Ni", "2a", 0, 0, 0.6094], ["Ir", "4e", 0.5, 0.1702, 0.1095], ["Al", "2b", 0.5, 0, 0.3525], ["Al", "4e", 0.5, 0.133, 0.733]], "relaxed_in": "r²SCAN", "starting_structure": "a calculated one from the Open Quantum Materials Database"}, "ground_state": {"method": "r²SCAN", "program": "our DFT code", "energy_above_hull_meV_per_atom": 31, "magnetic_order": "none"}, "notes_on_the_results": {"notes": ["By Löwdin's projections in our DFT code, Ir's d orbitals hold 7.98 electrons, and dxy + dx²−y² − (dxz + dyz)/2 − dz² is +0.11, with z along the axis of Vzz. These counts move charge from anions to cations, so they compare only between sites with like neighbours, and to about 0.03 electron. A positive imbalance makes Vzz more positive, but uneven p orbitals, which aren't counted, often outweigh it.", "The gradient at Ir is less sure than the known error says.", "The gradient at Ni is less sure than the known error says. In our repeats of gradients over 0.3 × 10²¹ V/m² that passed our other checks, our DFT code's and VASP's sizes differed by over a quarter at 17 of 48 sites of Ni, against 4% of the sites of most other elements.", "At Hf, Ti, Ni, Al1 and Al2, a coarser mesh of k-points may change the gradient by up to a quarter, or by 0.04 × 10²¹ V/m² where it is small."]}, "run_times": {"this_property": ["Our DFT code, r²SCAN single point with electric field gradients (9 atoms, 2,880 k-points): 4.3 min on 4 vCPUs (Intel Xeon).", "Our DFT code, r²SCAN single point with electric field gradients on a coarser k-mesh as a check (9 atoms, 1,440 k-points): 50 s on 4 vCPUs (Intel Xeon).", "Our DFT code, r²SCAN single point (9 atoms, 660 k-points): 55 s on 4 vCPUs (AMD EPYC).", "Together these used 24 vCPU-minutes."]}}